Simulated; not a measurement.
{"formula": "CsMgH3", "space_group": "R-3m", "property": "band gap", "method": {"name": "HSE06, without phonons or spin–orbit coupling, but for the values that name the coupling", "program": "dft", "known_error": "In our tests on 150 semiconductors to which it gave 1 to 4 eV, HSE06 missed the measured gap by 0.3 eV on average, and was up to about 1 eV too narrow in ionic ones."}, "notes": ["Coordinates of k are in the reciprocal axes of the conventional cell.", "The remaining notes are on the crystal's structure and ground state.", "The measured crystal that matches it was made under high pressure, and may be only metastable at normal pressure."], "values": {"band_gap_eV": 3.67, "gap_type": "indirect", "valence_top_at": "zone-boundary point k = (0.5, 0, 0.5)", "conduction_bottom_at": "zone-boundary point k = (0, 0, 1.5)", "least_direct_gap_eV": 4.27, "least_direct_gap_at": "zone-boundary point k = (0, 0, 1.5)", "band_gap_with_spin_orbit_eV": 3.67}, "structure": {"cell": {"a": 6.232, "c": 22.249}, "sites": [["Cs", "3a", 0, 0, 0], ["Cs", "6c", 0, 0, 0.2132], ["Mg", "3b", 0, 0, 0.5], ["Mg", "6c", 0, 0, 0.3791], ["H", "9e", 0.5, 0, 0], ["H", "18h", 0.1362, 0.8638, 0.5591]], "relaxed_in": "r²SCAN", "starting_structure": "a measured one, of the deuterated compound, from the Crystallography Open Database"}, "ground_state": {"method": "r²SCAN", "program": "dft", "energy_above_hull_meV_per_atom": 0, "band_gap_eV": 3.28, "magnetic_order": "none"}, "notes_on_the_results": {"notes": ["Spin–orbit coupling doesn't change the gap in r²SCAN on this structure, and so is taken not to change HSE06's."]}, "run_times": {"this_property": ["HSE06 single point with band energies (15 atoms, 25 k-points, bands at 2 k-points): 11 s on 16 vCPUs (AMD EPYC).", "r²SCAN+SOC single point with band energies (15 atoms, 49 k-points, with a search for the band edges over many further k-points): 6 s on 16 vCPUs (AMD EPYC).", "Together these used 4.5 vCPU-minutes.", "Of these, the runs added for a study of the band edges with spin–orbit coupling (methods run: r²SCAN+SOC) used 96 vCPU-seconds.", "A calculation may also rest on runs that weren't added for it."]}}